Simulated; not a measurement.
{"formula": "MgNi2Sn", "space_group": "Fm-3m", "property": "dilute substitutional solute", "of": {"solute": "Al"}, "method": {"name": "r²SCAN supercell, relaxed in a fixed cell and corrected for its strain", "program": "dft", "known_error": "In pure non-magnetic metals, plain r²SCAN missed 22 measured heats of solution by 0.13 eV on average and up to 0.5, 32 changes of volume by 0.6 Å³ and up to 3.8, with transition metals' the worst, and 18 bindings with a vacancy by 0.07 eV and up to 0.2, and all three heats at saturation were 0.3 to 0.7 eV too high; no compound was checked."}, "notes": ["One atom of Al took the place of one of Sn or Mg or Ni in a supercell of 64 atoms that repeats every 10.6 Å, and the atoms were relaxed in the fixed cell. Each of three unlike sites was calculated.", "The values leave out spin–orbit coupling."], "structure": {"cell": {"a": 6.11}, "sites": [["Mg", "4a", 0, 0, 0], ["Ni", "8c", 0.25, 0.25, 0.25], ["Sn", "4b", 0.5, 0.5, 0.5]], "relaxed_in": "r²SCAN", "starting_structure": "a measured one from the Crystallography Open Database"}, "values": {"replaces": "Sn", "heat_of_solution_from_its_element_eV": -1.09, "chemical_potential_of_the_replaced_atom_for_that_heat_from_its_element_eV": -0.49, "heat_of_solution_at_saturation_eV": 0.51, "change_of_volume_Å3_per_solute_atom": -6.5}, "ground_state": {"method": "r²SCAN", "program": "dft", "energy_above_hull_meV_per_atom": 14, "magnetic_order": "none"}, "notes_on_the_results": {"notes": ["Its heat of solution on Sn is −1.09 eV, counted from fcc Al (space group Fm-3m), so dissolving it gives off heat. That is for the growth of the host that favours the solute most, with a chemical potential, counted from the element at 0 K, of −0.49 eV for Sn, in equilibrium with solid MgNi₂ from the Materials Project, solid Ni₃Sn₂ from the Materials Project and solid Mg₂Ni₃Sn₂ from OQMD. The heat would be −0.97 eV on Mg and 1.10 eV on Ni, in the growth that favours each. At saturation the heat on Sn is 0.51 eV, with chemical potentials, counted from the elements at 0 K, of −1.59 eV for Al and −0.49 eV for Sn, in equilibrium with solid MgNi₂ from the Materials Project, solid Ni₃Sn₂ from the Materials Project, solid Mg₂Ni₃Sn₂ from OQMD and solid Ni₃Al from the Materials Project. That heat depends on how stable solid Mg₂Ni₃Sn₂ really is, for which only a predicted structure was used. The higher the heat at saturation, the less dissolves.", "With the Al on Sn, relaxing moves the nearest atoms: 8 Ni by 0.11 Å inwards; 6 Mg by 0.01 Å inwards. The Al stays on the site, and as nearest neighbours has 8 Ni at 2.54 Å and 6 Mg at 3.04 Å. By the cell's stress and the host's bulk modulus, each atom of Al would shrink the crystal by 6.5 Å³, or 45% of a mean atom's volume. For the fixed cell's strain, 0.01 eV has been taken off its energy there. This state has no moments, and no run started with one on the solute.", "On Mg the Al would change the volume by −1.0 Å³, and has 8 Ni at 2.48 Å and 6 Sn at 3.12 Å. On Ni it would change the volume by +8.3 Å³, and has 4 Mg at 2.74 Å, 4 Sn at 2.76 Å and 6 Ni at 2.97 Å.", "No site between the atoms was calculated. Each cell was relaxed again after the Al had been pushed 0.3 Å off its place, so that no symmetry could hold it. That gained no more than 0.02 eV. A lower form may still have been missed. Zero-point motion and the entropy of vibrations are left out."]}, "run_times": {"this_property": ["Choice of a supercell: 4 s on 16 vCPUs (Intel Xeon).", "r²SCAN single point, 3 runs (4 atoms, 3,456 k-points): 8 to 9 s each on 4 vCPUs (AMD EPYC), summing to 25 s.", "r²SCAN single point, 6 runs (64 atoms): from 28 s (3×3×3 k-mesh, spin-polarised) to 1.7 min (6×6×6 k-mesh) on 16 vCPUs, summing to 6.3 min.", "r²SCAN relaxation in a fixed cell, 9 runs (64 atoms, 3×3×3 k-mesh): from 15 s (3 steps) to 2.0 min (4 steps) on 16 vCPUs (AMD EPYC), summing to 7.7 min.", "Together these used 3.8 vCPU-hours.", "Its runs, timed or not, include those on the perfect crystal, but not any shared ones behind its elements' energies and its competing phases."]}}